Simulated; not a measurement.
{"material": "A free film of monoclinic (P2₁/c) Hf0.5Zr0.5O2 with (110) faces, 8 layers of cations thick, at its crystal's own lattice, with 3 × (O replaced by 2 F) on each face of the cell", "series": ["A free film of monoclinic (P2₁/c) Hf0.5Zr0.5O2 with (110) faces, 8 layers of cations thick, at its crystal's own lattice, with both faces ended alike. What changes is the ending.", "A free film of a compound in the phase monoclinic (P2₁/c) with (110) faces, 8 layers of cations thick, at its crystal's own lattice, with 3 × (O replaced by 2 F) on each face of the cell. What changes is the compound.", "A free film of Hf0.5Zr0.5O2 with faces that come from the fluorite cube's {110}, 8 layers of cations thick, at its crystal's own lattice, with 3 × (O replaced by 2 F) on each face of the cell. What changes is the phase and its face.", "A free film of monoclinic (P2₁/c) Hf0.5Zr0.5O2 with (110) faces, 8 layers of cations thick, at its crystal's own lattice, with n × (O replaced by 2 F) on each face of the cell. What changes is the number n."], "method": "Plane-wave PAW DFT in VASP 6.6.1, with static nuclei and a 600 eV cutoff, on a neutral periodic film of Hf8Zr8O26F12 with 14 Å of vacuum and a dipole correction. It was cut from the crystal's r²SCAN+rVV10 structure (indexed on a cell of 5.109, 5.208 and 5.269 Å at 90.0°, 99.2° and 90.0°), with a face of 5.269 × 7.295 Å at 96.4°. Hf and Zr fill alternate planes, which cross the film. Energies are on a 2×1 k-mesh that is shifted off Γ. Levels are on a 2×2 one with Γ, which can miss a band's edge, and so are HSE06's energies, as differences from r²SCAN+rVV10's. One-shot HSE06 is HSE06's energy and levels on r²SCAN+rVV10's orbitals, without self-consistency. There is no vibrational energy, substrate or electrode. The learned potential PET-MAD, with an electrostatic term of ours, relaxed 2344 arrangements of a face on 3 cuts of the crystal, with the inside held, and then 71 whole films. With its steps, r²SCAN+rVV10 relaxed 8 structures, and this is the lowest that keeps the phase. The others ended +0.12, +0.72, +0.74, +0.80, +0.95, +0.96 and +0.96 eV from it. No larger cell was searched, and no other phase unless the film fell into it. Every atom was free, with no symmetry. The other functionals' values are single points on that structure and on its crystal's. By our own marks, a film keeps its phase if at most a twentieth of its middle layers' bonds break, as few are new, and as vectors they lie within 0.42 Å of the crystal's on average. A bond that moves by over 1.2 Å counts as broken.", "known_errors": ["We have no measured energy for this sort of ending.", "The crystals' ionisation energies in HSE06, one-shot or self-consistent, against 9 from photoemission on oxides and GaN: 7% off on average (our mark is 10%), and 3 are too large in size; the changes between them are 71% off (mark 50%), and 24 of 27 go the right way. This missed our marks.", "A search with twice the effort, from another seed, found a lower form, by over 0.02 J/m², in 3 of 34 films with an ending or moved ions that keep their phase. The largest gain was 0.09 J/m², or 8% of their mean surface energy.", "The records give the forms so found, but a film with no such start may have missed as much.", "In PBEsol, Quantum ESPRESSO's energies for each area differ from VASP's by 1.1% on average, in 82 of our bare films.", "On average over the 306 of our bare Hf0.5Zr0.5O2 films that had both, one-shot HSE06 differs from self-consistent HSE06 by 0.2% in the energy for each area, +0.05 eV (+0.6%) in the ionisation energy and +0.13 eV (+2.4%) in the gap."], "thickness_at_the_crystal's_density_nm": 1.45, "r²SCAN+rVV10_phase": "Of the 73 bonds that its middle has as cut, it has broken 0, and it has made 0 new. As vectors they lie 0.07 Å from the crystal's. The coordination there is 6.7. So it keeps its phase.", "energies": {"about": "The film's energy over that of its crystal and the gases, for the area of its two faces, so it's their mean. The cell takes up 12 HF and gives off 6 H2O, as free molecules at 0 K.", "surface_energy_J_per_m2": {"r²SCAN+rVV10": -0.876, "r²SCAN": -1.04, "PBEsol": -0.834, "LDA": -0.916, "one-shot HSE06": -0.913}, "the_compound's_usual_phase": "monoclinic (P2₁/c)", "the_film's_energy_over_that_phase's_crystal_and_the_gases_meV_per_cation": {"r²SCAN+rVV10": -260.5, "r²SCAN": -309.5, "PBEsol": -248.5, "LDA": -272.8, "one-shot HSE06": -271.9}, "its_own_crystal's_part_of_that_meV_per_cation": {"r²SCAN+rVV10": 0.4, "r²SCAN": 0.3, "PBEsol": 0.1, "LDA": 0.3, "one-shot HSE06": 0.1}, "coverage": "7.85 × (O replaced by 2 F) per nm²", "energy_of_the_change_from_the_bare_film_eV": {"for": "each (O replaced by 2 F)", "r²SCAN+rVV10": -2.13, "r²SCAN": -2.078, "PBEsol": -1.816, "LDA": -2.031, "one-shot HSE06": -1.872, "methods_agree_on_the_sign": "yes"}}, "r²SCAN+rVV10_stress": {"about": "The film's stress beyond its crystal's, as the mean of its two faces. It's positive where a face would shrink, and x is along the cell's first axis.", "surface_stress_N_per_m": {"xx": 1.06, "yy": 0.85, "xy": 0.22}}, "levels_eV": {"the_top's_vacuum_over_the_bottom's": {"r²SCAN+rVV10": -0.5, "r²SCAN": -0.5, "PBEsol": -0.46, "LDA": -0.44}, "about_the_edges": "Against the vacuum beside each face. The film's own edges are its last filled and first empty levels, wherever in the film they lie. The crystal's edges are those of the bulk, placed by the mean potential at the middle layers' cations, so they leave out surface states and confinement.", "the_film's_own_edges": {"r²SCAN+rVV10": {"top": {"ionisation_energy": 9.07, "electron_affinity": 4.59}, "bottom": {"ionisation_energy": 9.58, "electron_affinity": 5.09}, "gap": 4.49}, "one-shot HSE06": {"top": {"ionisation_energy": 9.82, "electron_affinity": 4.13}, "bottom": {"ionisation_energy": 10.32, "electron_affinity": 4.63}, "gap": 5.69}}, "the_crystal's_edges": {"r²SCAN+rVV10": {"top": {"ionisation_energy": 9.13, "electron_affinity": 4.81}, "bottom": {"ionisation_energy": 9.64, "electron_affinity": 5.31}, "gap": 4.32}, "one-shot HSE06": {"top": {"ionisation_energy": 9.86, "electron_affinity": 4.36}, "bottom": {"ionisation_energy": 10.37, "electron_affinity": 4.86}, "gap": 5.5}}, "change_in_the_crystal's_ionisation_energy_from_the_bare_film_as_the_faces'_mean": {"r²SCAN+rVV10": 3.25, "one-shot HSE06": 3.26, "methods_agree_on_the_sign": "yes"}}, "r²SCAN+rVV10_structure": {"about": "Coordinations are Hoppe's effective ones, with their weighted bond lengths. An anion's charge is Bader's, with its hydrogens'. A face's anions are those down to 1.2 Å under its outer layer of cations.", "space_group_within_0.05_A": "P1", "its_cut_leaves_two_like_faces": false, "the_crystal": {"coordination": 6.7, "bond_A": 2.134, "bader_charge_e": 2.66, "anions": ["4 O on 3 cations at 2.09 Å, -1.31 e", "4 O on 4 cations at 2.20 Å, -1.36 e"]}, "layers_of_cations_from_the_top": {"coordination": [6.4, 6.7, 6.8, 6.7, 6.7, 6.7, 6.6, 6.2], "bond_A": [2.092, 2.13, 2.134, 2.131, 2.131, 2.127, 2.126, 2.076], "bader_charge_e": [2.76, 2.71, 2.68, 2.66, 2.66, 2.68, 2.69, 2.75]}, "each_face's_anions_and_any_foreign_ones_inside": {"top": ["1 F on 1 cation at 1.88 Å, -0.65 e", "5 F on 2 cations at 2.15 Å, -0.75 e", "2 O on 4 cations at 2.17 Å, -1.33 e"], "bottom": ["1 F on 1 cation at 1.88 Å, -0.65 e", "5 F on 2 cations at 2.11 Å, -0.74 e", "1 O on 2 cations at 1.93 Å, -1.18 e", "2 O on 4 cations at 2.22 Å, -1.36 e"]}, "cell_A": [[5.269, 0.0, 0.0], [-0.817, 7.249, 0.0], [0.0, 0.0, 31.9]], "fractional_positions": {"F": "0.5984 0.4911 0.7807; 0.3433 0.7063 0.7279; 0.8744 0.7537 0.7196; 0.8543 0.2893 0.7195; 0.3475 0.2612 0.7149; 0.5380 0.9296 0.6704; 0.7904 0.4467 0.3299; 0.9655 0.7937 0.2916; 0.4886 0.8912 0.2677; 0.1294 0.2671 0.2657; 0.6269 0.2549 0.2645; 0.9138 0.9805 0.2193", "Zr": "0.6332 0.5093 0.7222; 0.1780 0.7617 0.6697; 0.7073 0.9719 0.6109; 0.2551 0.2705 0.5445; 0.7917 0.4873 0.4974; 0.3334 0.7899 0.4324; 0.8627 0.0038 0.3827; 0.4015 0.3125 0.3159", "O": "0.4084 0.5215 0.6686; 0.9132 0.5287 0.6654; 0.0526 0.0055 0.6546; 0.7553 0.2437 0.6282; 0.2690 0.3255 0.6078; 0.3914 0.7439 0.6069; 0.8891 0.7344 0.6026; 0.4759 0.0313 0.5596; 0.9742 0.0430 0.5585; 0.6192 0.4311 0.5539; 0.1352 0.5251 0.5357; 0.8307 0.7611 0.5142; 0.3411 0.8510 0.4952; 0.9844 0.2400 0.4908; 0.4847 0.2466 0.4885; 0.5547 0.5470 0.4460; 0.0553 0.5570 0.4438; 0.7010 0.9466 0.4414; 0.2148 0.0399 0.4201; 0.9060 0.2768 0.4011; 0.4243 0.3647 0.3804; 0.0586 0.7549 0.3766; 0.5612 0.7614 0.3765; 0.6240 0.0554 0.3325; 0.1268 0.0751 0.3290; 0.3308 0.5635 0.3096", "Hf": "0.0982 0.2862 0.6646; 0.6292 0.4983 0.6154; 0.1677 0.7977 0.5534; 0.7027 0.0107 0.5036; 0.2501 0.3112 0.4368; 0.7794 0.5284 0.3913; 0.3236 0.8200 0.3253; 0.8578 0.0492 0.2750"}}, "notes_on_the_results": {"doubts": ["It lies on another cut of the crystal than the one that breaks the fewest bonds, on which it ended higher or left its phase. Its cut leaves part of a rumpled layer on each face, so each of its layers here joins parts of two. Like films may lie on either cut, and a difference between them can be mainly due to that.", "The bare film that its change counts from lies on another cut of the crystal, so that change includes rearranging the film from one cut to the other."]}, "run_times": ["a crystal's r²SCAN+rVV10 relaxation in VASP, with steps from PET-MAD, 2 runs (12 atoms): 255 to 263 s each on 16 vCPUs (AMD EPYC).", "a search of the faces with the learned potential PET-MAD, 7 runs (48 to 54 atoms): 206 to 718 s each on 16 vCPUs (AMD EPYC, Intel Xeon).", "a film's r²SCAN+rVV10 relaxation in VASP, with steps from PET-MAD, 9 runs (48 to 54 atoms): 281 to 1,603 s each on 16 vCPUs (AMD EPYC, Intel Xeon).", "relaxations with the learned potential PET-MAD, 3 runs (48 to 54 atoms): 29 to 36 s each on 8 vCPUs (AMD EPYC).", "a film's single points in VASP, in r²SCAN+rVV10, r²SCAN, PBEsol and the LDA, with Bader's charges by critic2, 2 runs (48 to 54 atoms): 765 to 766 s each on 16 vCPUs (AMD EPYC, Intel Xeon).", "a film's one-shot HSE06 single point in VASP, after one in r²SCAN+rVV10, 2 runs (48 to 54 atoms): 810 to 862 s each on 16 vCPUs (AMD EPYC).", "a crystal's single points in VASP, in r²SCAN+rVV10, r²SCAN, PBEsol and the LDA, with Bader's charges by critic2 (12 atoms): 167 s on 8 vCPUs (AMD EPYC).", "a crystal's one-shot HSE06 single point in VASP, after one in r²SCAN+rVV10, 3 runs (12 atoms): 180 to 282 s each on 8 vCPUs (AMD EPYC).", "a crystal's single points in VASP, in r²SCAN+rVV10, r²SCAN, PBEsol and the LDA, with Bader's charges by critic2, 2 runs (12 atoms): 261 to 322 s each on 16 vCPUs (AMD EPYC).", "a film's HSE06 single point in VASP, after one in r²SCAN+rVV10 (48 atoms): 5,384 s on 32 vCPUs (AMD EPYC).", "a crystal's HSE06 single point in VASP, after one in r²SCAN+rVV10 (12 atoms): 856 s on 32 vCPUs (AMD EPYC).", "a molecule's r²SCAN+rVV10 relaxation in VASP, and its single points in the other functionals, 2 runs (2 to 3 atoms): 457 to 496 s each on 16 vCPUs (AMD EPYC)."]}